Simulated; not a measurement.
{"formula": "CrOBr", "space_group": "Pmmn", "property": "band gap and magnetic moments under pressure", "method": {"name": "r²SCAN+U+rVV10 (U = 1 eV on Cr), from cells of slightly less and more volume with the shape and atoms relaxed, at 0 K", "program": "dft", "known_error": "In our tests of r²SCAN on nine mostly stiff crystals without moments, the gap's dE/d ln V was on average 1.0 eV from the measured one and its dE/dP 7 meV per GPa, though a soft crystal's error per GPa can be many times that, and those tests say nothing of a magnet's slopes."}, "notes": ["Its molecules, chains or layers are only weakly bound to one another, so the modulus, and any slope per GPa, is rough.", "The remaining notes are on the crystal's structure and ground state.", "In our tests on oxides, the gap in r²SCAN with a U missed measured ones by 0.5 eV on average, and was about as often too wide as too narrow.", "r²SCAN+U+rVV10 can choose the wrong magnetic order, or give one to a crystal that really has none."], "caution": "Some of these results are doubtful; see the notes after them.", "values": {"gap_slope_with_pressure_meV_per_GPa": -20.4, "gap_slope_with_log_volume_eV": 0.69, "least_direct_gap_slope_with_log_volume_eV": 0.06, "log_moment_slope_with_log_volume": 0.06, "hydrostatic_bulk_modulus_GPa": 33.7}, "structure": {"origin_choice": 2, "cell": {"a": 3.29, "b": 3.858, "c": 8.224}, "sites": [["Cr", "2a", 0.25, 0.25, 0.1003], ["O", "2b", 0.25, 0.75, 0.0486], ["Br", "2b", 0.25, 0.75, 0.6755]], "relaxed_in": "r²SCAN+U+rVV10 (U = 1 eV on Cr)", "starting_structure": "a measured one from the Crystallography Open Database"}, "ground_state": {"method": "r²SCAN+U+rVV10", "program": "dft", "energy_above_hull_meV_per_atom": 59, "band_gap_eV": 1.51, "magnetic_order": "ferromagnetic", "kind_of_order_is_decided_in_this_method": false}, "notes_on_the_results": {"notes": ["With 2% less and more volume (steps of 0.02 in ln V), and the shape and atoms relaxed, in the same magnetic order, the pressure changes by +0.77 and −0.58 GPa, which is a bulk modulus of 33.7 GPa. Each 1% of volume changes a by 0.10%, b by 0.08% and c by 0.82%.", "The r²SCAN+U+rVV10 gap changes by −13 meV when squeezed and by +14 meV when stretched, so dE/d ln V is 0.69 eV and dE/dP is −20.4 meV per GPa.", "The least direct gap changes by 0 meV when squeezed and by +3 meV when stretched, so its dE/d ln V is 0.06 eV and its dE/dP is −1.7 meV per GPa. The two sides differ, so that slope is rough.", "The integral of the spin density's size, which is 1.05 μB per atom, changes by −0.12% when squeezed and by +0.11% when stretched, so d ln m/d ln V is 0.06. The net moment doesn't change.", "A slope of under 1 eV in the volume is within the method's error, so even its sign is unsure.", "The remaining notes are on the crystal's structure and ground state.", "The magnetic order is undecided, since the lowest states are too close to rank with confidence.", "The gap depends on the order: in r²SCAN+U+rVV10 and on the same k-points, another state, with opposed spins and no net moment, has a gap that is 0.16 eV wider."]}, "run_times": {"this_property": ["r²SCAN+U+rVV10 relaxation in a fixed cell, 6 runs (6 atoms, 336 k-points, spin-polarised): from 8 s (1 step) to 14 s (4 steps) on 16 vCPUs (AMD EPYC), summing to 64 s.", "r²SCAN+U+rVV10 single point with band energies, 3 runs (6 atoms, 336 k-points, bands at 76 k-points, spin-polarised): 7 to 10 s each on 16 vCPUs (AMD EPYC), summing to 26 s.", "Together these used 24 vCPU-minutes."]}}